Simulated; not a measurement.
{"formula": "BaTa2O3(PO4)2", "space_group": "R-3m", "property": "orbital make-up of the electronic states", "method": {"name": "r²SCAN, with Löwdin's projections of the states", "program": "our DFT code", "known_error": "In our tests on 61 crystals, our DFT code and VASP agreed within 0.05 eV on a centre and 1 point on a share nine times in ten, but another choice of orbitals often changes a share by 10 to 60% of itself, and typically moves a centre by 0.1 eV, or by 0.3 for an early metal's d and 0.7 for a metal's p."}, "notes": ["Our DFT code projects the states on free atoms' orbitals, made orthogonal by Löwdin's method, and our own script averages over energy, so counts and shares are approximate.", "A shell's centre is the mean energy of the middle 80% of its filled states, over all its element's atoms, and its marks are the means around their 10% and 90% points. Its count includes its share of the bonds, so a formally empty shell has one too.", "What a shell has below the lowest energy that is counted, as in the 2s bands of N, O and F, is left out, so its count can be short.", "Energies are from the valence-band top, and states are counted down to −12 eV, or −17 for Ba 5p. A shell may have gaps between its marks, so its centre is a mean and needn't be a level. Weight in a distant band can pull a mark far out, and the centre too.", "The shares of the highest filled and the lowest empty state are means over any states that are degenerate with them. Those within 0.3 eV can differ, since a flatter band nearby can outweigh that state.", "The rest of the states lies in shells that aren't named, such as most elements' outer s, or in no orbital, as between the atoms. Most metals' empty p shells aren't projected on, so their neighbours' counts and shares take in part of that weight.", "The empty d shell of Ba is projected on for the shares, and not for the counts.", "The d shell of Ba is wide enough to take in part of the neighbours' states, so its weight in the filled states can be too high.", "These states are calculated without spin–orbit coupling, which would split Ba 5p and Ta 5d.", "The remaining notes are on the crystal's structure and ground state.", "In a wide-gap oxide of Ti, V, Nb, Ta, Mo or W, the gap in r²SCAN is typically 0 to 15% below the measured edge of absorption, by our tests."], "values": {"filled_shells": {"Ba 5p": {"electrons_per_atom": 6.0, "centre_eV": -10.47, "lower_mark_eV": -10.6, "upper_mark_eV": -10.0}, "Ta 5d": {"electrons_per_atom": 2.3, "centre_eV": -4.19, "lower_mark_eV": -7.1, "upper_mark_eV": -2.1}, "P 3p": {"electrons_per_atom": 1.0, "centre_eV": -5.09, "lower_mark_eV": -6.7, "upper_mark_eV": -2.2}, "O 2p": {"electrons_per_atom": 5.0, "centre_eV": -2.73, "lower_mark_eV": -6.3, "upper_mark_eV": -0.5}}, "shares_within_0.3_eV_of_the_valence_band_top_percent": {"O 2p": 98, "Ba 5d": 1, "the rest": 1}, "shares_within_0.3_eV_of_the_conduction_band_bottom_percent": {"Ta 5d": 87, "O 2p": 7, "P 3p": 2, "the rest": 3}, "shares_of_the_highest_filled_state_percent": {"O 2p": 99, "the rest": 1}, "shares_of_the_lowest_empty_state_percent": {"Ta 5d": 87, "P 3p": 4, "O 2p": 4, "Ba 5d": 1, "the rest": 5}}, "structure": {"cell": {"a": 5.29, "c": 29.153}, "sites": [["Ba", "3a", 0, 0, 0], ["Ta", "6c", 0, 0, 0.1292], ["P", "6c", 0, 0, 0.3997], ["O", "6c", 0, 0, 0.3481], ["O", "9d", 0.5, 0, 0.5], ["O", "18h", 0.1588, 0.8412, 0.5819]], "relaxed_in": "r²SCAN", "starting_structure": "a calculated one, made by putting other elements into a structure from the Materials Project or the Crystallography Open Database and relaxing it with the learned potential PET-OMat"}, "ground_state": {"method": "r²SCAN", "program": "our DFT code", "energy_above_hull_meV_per_atom": 0, "magnetic_order": "none"}, "notes_on_the_results": {"notes": ["The highest energy at which Ba 5p holds most of the states is −10.38 eV, and the next band begins 1.55 eV above that."]}, "run_times": {"this_property": ["Our DFT code, r²SCAN single point with density of states, 2 runs (16 atoms, 6×6×6 k-mesh, 12×12×12 k-mesh for the density of states): 19 to 22 s each on 16 vCPUs (AMD EPYC).", "Of these, the runs added for the analysis of the shells (methods run: r²SCAN) used 5.9 vCPU-minutes.", "Of these, the runs added for the analysis of the band edges (methods run: r²SCAN) used 5.1 vCPU-minutes.", "A calculation may also rest on runs that weren't added for it."]}}